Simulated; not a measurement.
{"formula": "Pd4Au7", "space_group": "P-1", "property": "electric field gradients and quadrupole couplings", "method": {"name": "r²SCAN", "program": "our DFT code", "known_error": "These runs use's own PAW data, which differ from the ground state's."}, "notes": ["The gradients are for atoms at rest. Vzz is the tensor's principal value of largest size. A coupling is the size of eQVzz/h, for the isotope's tabulated quadrupole moment Q (Stone, IAEA, INDC(NDS)-0833, 2021). A site's number counts its element's sites in the structure's order.", "Spin–orbit coupling is left out, which can move the gradients at and beside Au. In our tests it moved some heavy elements' by next to nothing, and Bi's in Bi₂Se₃ by over half."], "caution": "Some of these results are doubtful; see the notes after them.", "structure": {"cell": {"a": 4.941, "b": 4.958, "c": 7.564, "alpha": 90.09, "beta": 83.92, "gamma": 80.43}, "sites": [["Pd", "2i", 0.1817, 0.6373, 0.2727], ["Pd", "2i", 0.456, 0.0922, 0.1816], ["Au", "1a", 0, 0, 0], ["Au", "2i", 0.0855, 0.8177, 0.6386], ["Au", "2i", 0.2772, 0.45, 0.9102], ["Au", "2i", 0.365, 0.2722, 0.5459]], "relaxed_in": "r²SCAN", "starting_structure": "a guess, made by putting other elements into another crystal's structure, and relaxing or resizing it with learned potentials"}, "values": {"sites": {"Pd1": {"Vzz_1e21_V_per_m2": null}, "Pd2": {"Vzz_1e21_V_per_m2": -0.42, "asymmetry": 0.49, "isotope": "105Pd", "quadrupole_coupling_size_MHz": 6.71, "highest_NQR_line_MHz": 1.93}, "Au1": {"Vzz_1e21_V_per_m2": 2.18, "asymmetry": 0.26, "Vzz_axis": "at 58° to its shortest bond (to Au)", "isotope": "197Au", "quadrupole_coupling_size_MHz": 28.9, "highest_NQR_line_MHz": 14.6}, "Au2": {"Vzz_1e21_V_per_m2": 1.22, "asymmetry": 0.62, "Vzz_axis": "at 89° to its shortest bond (to Pd)", "isotope": "197Au", "quadrupole_coupling_size_MHz": 16.1, "highest_NQR_line_MHz": 8.54}, "Au3": {"Vzz_1e21_V_per_m2": -1.25, "asymmetry": 0.2, "Vzz_axis": "at 14° to its shortest bond (to Au)", "isotope": "197Au", "quadrupole_coupling_size_MHz": 16.5, "highest_NQR_line_MHz": 8.3}, "Au4": {"Vzz_1e21_V_per_m2": -1.97, "asymmetry": 0.42, "Vzz_axis": "at 34° to its shortest bond (to Au)", "isotope": "197Au", "quadrupole_coupling_size_MHz": 26.0, "highest_NQR_line_MHz": 13.4}}}, "ground_state": {"method": "r²SCAN", "program": "our DFT code", "energy_above_hull_meV_per_atom": 0, "magnetic_order": "none"}, "notes_on_the_results": {"notes": ["In 10²¹ V/m², Vzz comes out as −0.27 (asymmetry 0.89) at Pd1. That isn't given as a value, since it changes much with the k-points.", "At Au1, a coarser mesh of k-points changes the gradient by 14%.", "At Au2, a coarser mesh of k-points changes the gradient by 20%.", "At Au3, a coarser mesh of k-points changes the gradient by 21%.", "At Au4, a coarser mesh of k-points changes the gradient by 15%.", "By Löwdin's projections in our DFT code, Au1's d orbitals hold 9.75 electrons, and dxy + dx²−y² − (dxz + dyz)/2 − dz² is 0.00, with z along the axis of Vzz; Au3's d orbitals hold 9.75 electrons, and dxy + dx²−y² − (dxz + dyz)/2 − dz² is 0.00, with z along the axis of Vzz; Au4's d orbitals hold 9.76 electrons, and dxy + dx²−y² − (dxz + dyz)/2 − dz² is 0.00, with z along the axis of Vzz. These counts move charge from anions to cations, so they compare only between sites with like neighbours, and to about 0.03 electron. A positive imbalance makes Vzz more positive, but uneven p orbitals, which aren't counted, often outweigh it.", "The gradient at Pd2 is what is left of large parts that cancel. In our repeats of gradients over 0.3 × 10²¹ V/m² that passed our other checks, our DFT code's and VASP's sizes differed by over a quarter at 3 of 36 sites of Pd.", "The gradient at Au1, Au2, Au3 and Au4 is less sure than the known error says. Those of linear gold(I) were 11 to 38% too small, and those of square-planar gold(III) up to 1.9 mm/s off, most of all where the measured one is near zero.", "At Pd2, a coarser mesh of k-points may change the gradient by up to a quarter, or by 0.04 × 10²¹ V/m² where it is small.", "Where the asymmetry is near 1, Vzz's sign and axis say little."]}, "run_times": {"this_property": ["Our DFT code, r²SCAN single point with electric field gradients (11 atoms, 1,080 k-points): 1.8 min on 16 vCPUs (Intel Xeon).", "Our DFT code, r²SCAN single point with electric field gradients on a coarser k-mesh as a check (11 atoms, 540 k-points): 28 s on 16 vCPUs (Intel Xeon).", "Our DFT code, r²SCAN single point (11 atoms, 540 k-points): 33 s on 16 vCPUs (AMD EPYC).", "Together these used 45 vCPU-minutes."]}}